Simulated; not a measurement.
{"formula": "BaNiNp2S4", "space_group": "Cmcm", "property": "plasma frequency and Fermi velocity", "method": {"name": "r²SCAN", "program": "The DFT code and BoltzTraP2 26.3.1", "known_error": "In our tests on 28 metals, its plasma frequencies missed the measured ones by 13% in the median and were mostly too high, most of all in the magnets Fe and FeSn, at 1.7 and 2.6 times the measured."}, "notes": ["BoltzTraP2 interpolated the bands from 258 irreducible k-points. The sums over the Fermi surface are at 300 K, without spin–orbit coupling. The plasma frequency is Drude's, unscreened. All electrons are taken to have one mean free path λ, which isn't calculated. Correlations that make electrons heavier are left out.", "In reality an actinide's 5f bands are much changed by spin–orbit coupling and by correlation, which are left out, so these figures are only a rough guide wherever those bands reach the Fermi level.", "These are the figures of the magnetic order that is given, and can change much with that order.", "The remaining notes are on the crystal's structure and ground state.", "A partly filled 5f shell has several states in r²SCAN, and a calculation can end in one that is up to 0.1 eV per atom above the lowest, with another gap and another ranking of the magnetic orders. In our tests, r²SCAN's volumes for metals with moments on uranium, plutonium or americium ran from 6% too small to 15% too large.", "The ground state's moments on neptunium are the spins alone, without the orbital moments that spin–orbit coupling brings. The real moments on neptunium, and their order, may be quite different, and in many such metals they vanish.", "DFT can miss strong correlation in the 5f bands of neptunium, so the real states at the Fermi level may be quite different.", "r²SCAN can give a metal moments that are too large, or that the real one lacks, and can choose the wrong order."], "caution": "Some of these results are doubtful; see the notes after them.", "values": {"plasma_frequency_eV": 0.73, "rms_fermi_velocity_1e5_m_per_s": 2.15, "resistivity_times_mean_free_path_1e-16_ohm_m2": 207, "lowest_plasma_frequency_eV": 0.64, "highest_plasma_frequency_eV": 0.8, "resistivity_times_mean_free_path_along_best_axis_1e-16_ohm_m2": 181, "resistivity_times_mean_free_path_along_worst_axis_1e-16_ohm_m2": 246, "spin_polarisation_of_current_percent": 100}, "structure": {"cell": {"a": 4.015, "b": 13.592, "c": 13.648}, "sites": [["Ba", "4c", 0, 0.1011, 0.25], ["Ni", "4c", 0, 0.8366, 0.25], ["Np", "8f", 0, 0.3637, 0.0622], ["S", "4a", 0, 0, 0], ["S", "4c", 0, 0.4269, 0.25], ["S", "8f", 0, 0.268, 0.6203]], "relaxed_in": "r²SCAN", "starting_structure": "a calculated one from the Alexandria database"}, "ground_state": {"method": "r²SCAN", "program": "dft", "energy_above_hull_meV_per_atom": 34, "magnetic_order": "ferromagnetic", "kind_of_order_is_decided_in_this_method": false}, "notes_on_the_results": {"notes": ["The plasma frequency is 0.80 eV along b, 0.74 along c and 0.64 along a, with a root mean square of 0.73.", "The resistivity times λ is 181 × 10⁻¹⁶ Ω m² along b, 203 along c and 246 along a, with a harmonic mean of 207.", "The mean plasma frequency is 0.73 eV for the majority spin and 0.01 eV for the minority spin, which add in squares. In these sums the two spins have 0.10 and 0.00 states per eV and atom. With one relaxation time, the current's spin polarisation is 100%, in favour of the majority spin.", "In this method it has few carriers, whose number rests on a slight overlap of the bands, so these figures are only rough.", "The remaining notes are on the crystal's structure and ground state.", "The magnetic order is undecided, since the lowest states are too close to rank with confidence.", "Spin–orbit coupling takes the ground state's density of states at the Fermi level from 0.12 to 0.14 per eV per atom."]}, "run_times": {"this_property": ["r²SCAN single point with band energies, 5 runs (16 atoms, 240 k-points, spin-polarised): from 1.7 min to 5.2 min (both of those: bands at 320 k-points) on 16 vCPUs, summing to 18 min.", "BoltzTraP2, band interpolation and Boltzmann transport, 3 runs (16 atoms, 12 bands): from 2 s (50 irreducible k-points) to 3 s (258 irreducible k-points) on 4 vCPUs, summing to 8 s.", "Together these used 4.8 vCPU-hours."]}}